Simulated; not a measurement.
{"formula": "Nd3Si2S8Br", "space_group": "C2/c", "property": "a calculation that gave no result", "of": {"calculation": "a search for hops in a learned potential", "settings": {"ion": "Br", "by": "interstitial"}}, "method": {"name": "a search for hops in a learned potential, for the crystal as relaxed in r²SCAN", "program": "UPET 0.3.1, and our DFT code"}, "notes": ["The remaining notes are on the crystal's structure and ground state.", "Nd is calculated as trivalent, with its 4f electrons held in the core, so their moment and levels are left out. Its PAW file is pslibrary's, regenerated with an added f projector that was set by agreement with VASP.", "The gap in r²SCAN is usually too narrow, but the 4f levels that are left out, above all Pr's and Tb's, can really lie inside a wide gap, and make the real one narrower still."], "structure": {"cell": {"a": 15.751, "b": 7.724, "c": 10.954, "beta": 97.38}, "sites": [["Nd", "4e", 0, 0.1098, 0.25], ["Nd", "8f", 0.1959, 0.3782, 0.6844], ["Si", "8f", 0.1599, 0.0343, 0.0299], ["S", "8f", 0.0666, 0.1566, 0.5485], ["S", "8f", 0.1454, 0.2485, 0.1446], ["S", "8f", 0.1483, 0.0944, 0.8403], ["S", "8f", 0.2165, 0.4289, 0.4151], ["Br", "4e", 0, 0.5053, 0.25]], "relaxed_in": "r²SCAN", "starting_structure": "a measured one from the Crystallography Open Database"}, "ground_state": {"method": "r²SCAN", "program": "our DFT code", "energy_above_hull_meV_per_atom": 0, "magnetic_order_without_4f_moments": "none"}, "notes_on_the_results": {"notes": ["No barrier is given for interstitial Br, since the search in the learned potential failed to reach the saddle of a hop that may decide the barrier. So DFT had no sound path to calculate. The search ran in the learned potential PET-OMat, in a supercell of 84 atoms that repeats every 11.0 Å, with the crystal's lattice held. The interstitial and its saddles were then relaxed again in a cell of 252 atoms (18.0 Å), whose energies are given. The potential has no notion of charge. The interstitial can rest in several forms. Form A is at (0.50, 0.00, 0.00), with 1 Nd at 2.87 Å, 5 S at 3.09 to 3.60 Å and 2 Br at 3.40 Å. Form B, which is 0.01 eV lower, is a pair of Br atoms 3.27 Å apart that share one Br site. Form C, which is 0.35 eV higher, is at (0.03, 0.33, 0.44), with 1 S at 2.29 Å, 1 Nd at 2.99 Å and 1 Br at 2.79 Å. Form D, which is 0.66 eV higher, is at (0.09, 0.42, 0.04), with 1 S at 2.28 Å and 1 Nd at 2.99 Å. Form E, which is 0.70 eV higher, is at (0.53, 0.16, 0.11), with 1 S at 2.29 Å, 1 Nd at 3.01 Å and 1 Br at 2.77 Å. Energies are counted from the interstitial's lowest form. The interstitial's lowest hops are one from form B to form A, of 0.95 Å, with its saddle at 0.08 eV; one from form B to form C, in which 2 atoms move together, by 1.28 and 0.95 Å, at 0.56 eV; one from form A to form C, of 1.54 Å, at 0.56 eV; one from form B to form D, in which 2 atoms move together, by 2.45 and 2.34 Å, at 0.71 eV; one from form A to form D, of 1.40 Å, at 0.79 eV. Of 40 candidate hops, 15 were followed to a saddle, and 2 of those proved to be several hops in a row. The search dropped 24 of the 40 beforehand, for lying over about 5 eV halfway or for sliding to another resting place. As the potential relaxes them, without DFT, the hops that it followed to a saddle cross the crystal along c at 0.79 eV, which is at best an upper limit. That figure doesn't count as a value. Halfway along, and roughly relaxed by the potential in the smaller cell, one hop whose saddle wasn't reached lies at 0.12 eV. The search broke down there, so that is no result. Every barrier, place, length and energy here, but the perfect crystal's, comes from structures that the learned potential relaxed and DFT didn't. Fixed settings of the search for hops, unless a run says otherwise: BFGS relaxes the defect's forms to 0.015 eV/Å or for 150 steps, whichever comes first. Each hop is first relaxed halfway along, in up to 5 of the roomiest ways past the atoms in between. Only hops that may bear on a barrier, and a few more, get a band, by one of those ways. Another way gets one only if its middle lies below that band's top, so a lower way can be missed. A band starts with 5 to 9 images between its ends, and has springs of 1 eV/Å² and the improved tangent. FIRE moves it to 0.3 eV/Å or for 25 steps, and then, with its top image climbing and looser limits for the others, to 0.04 eV/Å or for 80 steps. A band that passes a resting place is split there. A top image that hasn't settled is then moved on its own, by BFGS. A hop is given up if its ends relax to other places, if over 0.12 eV/Å is left on its top image, or if an atom jumps over 2.2 Å between images. In a larger cell BFGS relaxes each form and saddle to 0.01 eV/Å or for 110 steps, with a saddle kept from moving along its unstable mode, or along its band if none is found. It counts as lost there if its fastest atom's distance to one of its 4 nearest neighbours changes by over 0.3 Å. Any band still running 120 minutes into the search is stopped, and so is any relaxation at 180 minutes. Fixed settings of the denser bands in PET-OMat: up to 12 hops that still have no saddle, and may decide the easiest path or the barrier that was asked for, get such bands from two starts, and keep the lower. Those have 7 to 35 images between their ends, whatever number the run has set, and springs of 5 eV/Å². FIRE moves them whole for up to 250 steps, and only then do their top images climb, by BFGS. They are given up 220 minutes into the search, and in this potential the search's other two limits on time are 180 minutes longer than usual. Within one search, any second potential only recalculates the energies, with no atom moved, and its figures aren't given here."]}, "run_times": {"this_calculation": ["The learned potential PET-OMat, relaxations and nudged elastic bands for an interstitial's hops, then single points of the smaller cell in MACE-MPA-0 (85 atoms, at least 15 paths, minima and saddles relaxed again with 253 atoms): 86 min on 16 vCPUs (AMD EPYC)."]}}